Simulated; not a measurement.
{"formula": "CrRhAs", "space_group": "P-62m", "property": "surface energy and work function", "of": {"face": "(1 0 -1 0)", "terminations": ["Rh, with As at 0.44 Å, Cr at 0.87 Å, Cr at 1.90 Å, As at 2.28 Å, Rh at 2.75 Å and CrRhAs at 4.14 Å beneath it as cut", "CrRhAs, with Rh at 1.39 Å beneath it as cut"]}, "method": {"name": "r²SCAN on a slab", "program": "dft", "known_error": "In our r²SCAN tests on four faces of Fe and Ni, work functions were 0.25 to 1.0 eV too low, and Fe's mean surface energy matched measurement; other magnets' are untested."}, "notes": ["The slab was started in the crystal's magnetic order, and no other was tried at the face.", "The surface stress is rough: in our test on one face of a metal, it went from 0.8 to 1.9 N/m with the mesh and the thickness.", "The moments are sizes, for each element's outermost atoms, however deep those lie. Each is within a sphere whose radius is about 0.4 of its atom's shortest bond, so a change in that bond at the face changes the value by that alone.", "The slab's two sides differ, so its energy and stress are their means, and any pair of numbers is in the order of the terminations.", "The slab is bare and stoichiometric. A learned potential (PET-OMat) chose its cut and starting positions, from which r²SCAN relaxed it, with its middle held. A reconstruction may have been missed, and no other thickness was tried.", "The remaining notes are on the crystal's structure and ground state.", "r²SCAN can give a metal moments that are too large, or that the real one lacks, and can choose the wrong order.", "r²SCAN's large moments on Cr made several metals' volumes over 5% too large in our tests."], "caution": "The crystal's structure or ground state is in some doubt; see the notes after the results.", "structure": {"cell": {"a": 6.438, "c": 3.747}, "sites": [["Cr", "3f", 0.4086, 0, 0], ["Rh", "3g", 0.7448, 0, 0.5], ["As", "1a", 0, 0, 0], ["As", "2d", "1/3", "2/3", 0.5]], "relaxed_in": "r²SCAN", "starting_structure": "a measured one from the Crystallography Open Database", "slab": {"atoms": 18, "thickness_A": 11.1, "surface_cell": {"a": 3.75, "b": 6.44, "gamma": 90.0}}}, "values": {"mean_surface_energy_J_per_m2": 1.64, "work_function_eV": [4.45, 4.64], "mean_tensile_surface_stress_averaged_over_directions_N_per_m": 2.0, "outer_atoms_move_out_from_slab_middle_A": [{"Rh": -0.21}, {"Cr": -0.21, "Rh": -0.18, "As": 0.11}], "moment_within_spheres_of_topmost_atoms_μB": [{"Cr": 3.51}, {"Cr": 3.56}], "their_moment_within_spheres_in_the_crystal_μB": [{"Cr": 3.41}, {"Cr": 3.42}]}, "ground_state": {"method": "r²SCAN", "program": "dft", "energy_above_hull_meV_per_atom": 0, "magnetic_order": "antiferromagnetic"}, "notes_on_the_results": {"notes": ["The cut breaks 16.6 Cr–Rh (2.99 Å), 12.4 Cr–As (2.64 to 2.74 Å), 12.4 Rh–As (2.45 to 2.48 Å) and 8.3 Rh–Rh (2.83 to 2.86 Å) bonds per nm², for the two new faces together.", "Another cut of this face gives 1.53 J/m², as the mean of its two sides.", "The remaining notes are on the crystal's structure and ground state.", "Learned potentials relaxed some other structures of this formula and put them higher, and DFT didn't calculate them, so one may still be lower.", "A non-collinear magnetic order, of which none was calculated, is likely to be lower.", "In its magnetic order, a distortion strains the crystal by up to 0.3% and shifts atoms by up to 0.04 Å, which is averaged out in the structure that is given."]}, "run_times": {"this_property": ["The learned potential PET-OMat, first guess at the structure, which DFT may not use (18 atoms): 9 s on 4 vCPUs (AMD EPYC).", "The learned potential PET-OMat, screening and relaxations of candidate slabs, 3 runs (at most 96 atoms): from 45 s (1 face) to 5.2 min (9 faces) on 16 vCPUs (AMD EPYC), summing to 7.0 min.", "r²SCAN relaxation in a fixed cell, 4 runs (spin-polarised, cell with vacuum): from 62 s (18 atoms, 60 k-points, 5 steps) to 7.7 min (90 atoms, 16 k-points, 6 steps) on 16 vCPUs (AMD EPYC), summing to 14 min.", "r²SCAN single point, 7 runs (spin-polarised): from 56 s (18 atoms, 135 k-points, cell with vacuum) to 10 min (90 atoms, 30 k-points, cell with vacuum) on 16 vCPUs (AMD EPYC), summing to 22 min.", "Together these used 11 vCPU-hours.", "These runs were for 4 cuts of its faces together."]}}